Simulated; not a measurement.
{"formula": "CsZn2AsH2", "space_group": "Cmcm", "property": "band gap", "method": {"name": "HSE06, without phonons or spin–orbit coupling, but for the values that name the coupling", "program": "dft", "known_error": "In our tests on 150 semiconductors to which it gave 1 to 4 eV, HSE06 missed the measured gap by 0.3 eV on average, and was up to about 1 eV too narrow in ionic ones."}, "notes": ["HSE06's band edges were sought on its k-mesh, at points where the ground state's bands lie at or near their edges, and where its own levels pointed to a narrower gap. So a place that symmetry doesn't fix is usually taken from those bands, and is only rough.", "Coordinates of k are in the reciprocal axes of the conventional cell."], "structure": {"cell": {"a": 7.897, "b": 13.571, "c": 5.034}, "sites": [["Cs", "4c", 0, 0.1804, 0.25], ["Zn", "8e", 0.3317, 0, 0], ["As", "4c", 0, 0.6284, 0.25], ["H", "8g", 0.2013, 0.9517, 0.25]], "relaxed_in": "r²SCAN", "starting_structure": "a calculated one from the Alexandria database"}, "values": {"band_gap_eV": 2.71, "gap_type": "indirect", "valence_top_at": "Γ", "conduction_bottom_at": "near k = (0.5, 0, 0)", "least_direct_gap_eV": 2.87, "least_direct_gap_at": "zone-boundary point k = (0, 1, 0)", "band_gap_with_spin_orbit_eV": 2.7}, "ground_state": {"method": "r²SCAN", "program": "dft", "energy_above_hull_meV_per_atom": 19, "band_gap_eV": 2.09, "magnetic_order": "none"}, "notes_on_the_results": {"notes": ["The gap with spin–orbit coupling is HSE06's, less the 0.01 eV that the coupling takes from the gap in r²SCAN on this structure.", "The remaining notes are on the crystal's structure and ground state.", "The crystal's relaxation began in space group P2_1/m with 12 atoms in the primitive cell, and ended within 0.03 Å of the higher symmetry of space group Cmcm."]}, "run_times": {"this_property": ["HSE06 single point with band energies (12 atoms, 45 k-points, bands at 4 k-points): 21 s on 16 vCPUs (AMD EPYC).", "r²SCAN+SOC single point with band energies (12 atoms, 45 k-points, with a search for the band edges over many further k-points): 17 s on 16 vCPUs (Intel Xeon).", "Together these used 10 vCPU-minutes.", "Of these, the runs added for a study of the band edges with spin–orbit coupling (methods run: r²SCAN+SOC) used 4.5 vCPU-minutes.", "A calculation may also rest on runs that weren't added for it."]}}